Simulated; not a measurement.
{"formula": "Ba2AgPtO6", "space_group": "I4/m", "property": "orbital make-up of the electronic states", "method": {"name": "r²SCAN, with Löwdin's projections of the states", "program": "our DFT code", "known_error": "In our tests on 61 crystals, our DFT code and VASP agreed within 0.05 eV on a centre and 1 point on a share nine times in ten, but another choice of orbitals often changes a share by 10 to 60% of itself, and typically moves a centre by 0.1 eV, or by 0.3 for an early metal's d and 0.7 for a metal's p."}, "notes": ["Our DFT code projects the states on free atoms' orbitals, made orthogonal by Löwdin's method, and our own script averages over energy, so counts and shares are approximate.", "A shell's centre is the mean energy of the middle 80% of its filled states, over all its element's atoms, and its marks are the means around their 10% and 90% points. Its count includes its share of the bonds, so a formally empty shell has one too.", "What a shell has below the lowest energy that is counted, as in the 2s bands of N, O and F, is left out, so its count can be short.", "Energies are from the Fermi level, and states are counted down to −12 eV, or −17 for Ba 5p. A shell may have gaps between its marks, so its centre is a mean and needn't be a level. Weight in a distant band can pull a mark far out, and the centre too.", "Densities of states are of both spins, and are converged to about 5%, except beside narrow peaks and in dips. Those at the Fermi level are averaged over about 0.1 eV, so beside a steep edge they take in its tail.", "The rest of the states lies in shells that aren't named, such as most elements' outer s, or in no orbital, as between the atoms. Most metals' empty p shells aren't projected on, so their neighbours' counts and shares take in part of that weight.", "The empty d shell of Ba is projected on for the shares, and not for the counts.", "The d shell of Ba is wide enough to take in part of the neighbours' states, so its weight at the Fermi level can be too high.", "These states are calculated without spin–orbit coupling, which would split Ba 5p and Pt 5d.", "The remaining notes are on the crystal's structure and ground state.", "Without a U, r²SCAN can turn an insulating oxide or halide with moments into a metal.", "The magnetic orders were compared without spin–orbit coupling, which is strong on Pt, and can change which is lowest.", "r²SCAN can give a metal moments that are too large, or that the real one lacks, and can choose the wrong order."], "values": {"filled_shells": {"Ag 4d": {"electrons_per_atom": 9.4, "centre_eV": -3.27, "lower_mark_eV": -5.1, "upper_mark_eV": -1.0}, "Ba 5p": {"electrons_per_atom": 5.9, "centre_eV": -10.99, "lower_mark_eV": -11.3, "upper_mark_eV": -9.9}, "Pt 5d": {"electrons_per_atom": 7.1, "centre_eV": -5.27, "lower_mark_eV": -6.9, "upper_mark_eV": -0.8}, "O 2p": {"electrons_per_atom": 5.0, "centre_eV": -2.64, "lower_mark_eV": -6.2, "upper_mark_eV": -0.7}}, "states_at_the_fermi_level_per_eV_per_atom": 0.47, "mean_states_per_eV_per_atom_in_ranges_from_the_fermi_level": {"−1.5 to 0 eV": 0.86, "−0.3 to 0 eV": 0.39, "0 to 0.3 eV": 0.59, "0 to 1.5 eV": 0.2}, "shares_at_the_fermi_level_percent": {"O 2p": 56, "Pt 5d": 27, "Ag 4d": 8, "Ba 5d": 4, "the rest": 4}, "states_at_the_fermi_level_per_eV_per_atom_of_its_element": {"Ag 4d": 0.36, "Ba 5d": 0.1, "Pt 5d": 1.28, "O 2p": 0.44}}, "structure": {"cell": {"a": 5.716, "c": 8.877}, "sites": [["Ag", "2a", 0, 0, 0], ["Ba", "4d", 0, 0.5, 0.25], ["Pt", "2b", 0, 0, 0.5], ["O", "4e", 0, 0, 0.2804], ["O", "8h", 0.2094, 0.3166, 0]], "relaxed_in": "r²SCAN", "starting_structure": "a calculated one from the Alexandria database"}, "ground_state": {"method": "r²SCAN", "program": "our DFT code", "energy_above_hull_meV_per_atom": 85, "magnetic_order": "ferromagnetic"}, "notes_on_the_results": {"notes": ["Within 1.5 eV of the Fermi level the density of states, per eV and atom and averaged over about 0.1 eV, is highest (1.49) at −1.45 eV. It stays above half of that from −2.38 to −0.53 eV, which reaches beyond those 1.5 eV. Within 1.5 eV of the Fermi level it is lowest (0.000) at +1.45 eV.", "The remaining notes are on the crystal's structure and ground state.", "The crystal's relaxation began in space group P2_1/c with 20 atoms in the primitive cell, and ended within 0.03 Å of the higher symmetry of space group I4/m."]}, "run_times": {"this_property": ["Our DFT code, r²SCAN single point with density of states, 2 runs (40 atoms, 100 k-points, 8×8×8 k-mesh for the density of states, spin-polarised): 11 to 12 min each on 16 vCPUs (AMD EPYC).", "Of these, the runs added for the analysis of the shells (methods run: r²SCAN) used 3.0 vCPU-hours.", "Of these, the runs added for the analysis of the Fermi level (methods run: r²SCAN) used 3.2 vCPU-hours.", "A calculation may also rest on runs that weren't added for it."]}}